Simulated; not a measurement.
{"series": "Selective deposition: a molecule's loss from a layer of iPrOH [isopropanol] on bare W(110), by each co-reactant", "what_changes": "the co-reactant", "about": "These values are gathered from the members' own records, and the series may have further members that aren't given here. A pair of members is compared in the methods that have both. The methods disagree on it if two put it in opposite orders, each by more than any stated margin, and it's otherwise too close to tell if one is within that margin. Signs are counted likewise. A percentage is null where the mean size is within the margin. Agreement between methods doesn't show that they're right.", "quantities": [{"quantity": "the energy of the fastest reaction's top, from the reactants, in eV", "methods_and_checks": ["Each member is the first loss from one small, full layer, of a molecule from its better-held half (or of the nearest pairs, for a disulfide). A molecule's going back as it came is left out of the losses by heat. Which sorts were searched depends on what lies near those molecules, such as a proton of the face's, so a difference between members may be their packings' doing. A lower path, or another reaction altogether, may exist. Plane-wave PAW DFT on slabs in the DFT code. Learned potentials proposed the structures, r²SCAN+rVV10 converged them, and any other method is a single point on those. Energies have no zero-point terms. The fastest of the searched reactions is taken for each member, by transition-state theory at 250 °C and 10 Pa, so its sort can change along the series. No rate can exceed the gas's collisions with a site. A star marks what is bound to the surface, and an amorphous face is one small patch, whose sites may not be typical. A product can fall back until its by-product leaves, or until a further step uses it up, which is assumed to take a second. An H atom that splits off an arriving molecule on a metal is assumed not to return. This method's transition states missed our check against measurements: r²SCAN+rVV10 put 18 of 19, mostly of small molecules on silicon and metals, lower against the gas than experiments do, and was off by 0.38 eV on average (76% of their mean size, or 3.7 decades in a rate at 250 °C), and rev-vdW-DF2 by 0.30 eV (59%). A second check judged r²SCAN+rVV10's mean errors by pass marks that we fixed beforehand. Its measurements are mostly of small molecules, and its desorptions mostly of weakly bound ones, near 200 K. The 55 free-energy barriers to desorption from metals were 22% off, mostly too high, which passes, but is no better than guessing one value for all (rev-vdW-DF2 was 30% off, mostly too low, and misses). Without Au and Ag r²SCAN+rVV10's error is 32%, which would miss. The 31 on bare oxides and graphite were 18% off, which passes (rev-vdW-DF2 was 29% off, and misses). The 20 prefactors of desorption were 1.5 decades off, mostly too high, which only just passes, but is no better than guessing one value for all. The 16 free-energy barriers to a first reaction on metals were 26% off, mostly too low, which misses (rev-vdW-DF2 was 26% off, mostly too low, and misses). The 14 free-energy barriers to a layer's decomposition on metals were 51% off, mostly too high, which misses, and is no better than guessing one value for all (rev-vdW-DF2 was 50% off, and misses). The worst was four times too high, in a perfect layer that left its fragments no free site, and 3 more layers gave no value. The 10 chances that a precursor reacts at a collision were 4.2 decades off, too high in 8, which misses, and is no better than guessing one value for all (rev-vdW-DF2 was 4.0 decades off, too high in 8, and misses). About half of those references are our estimates from the dose that saturates a face, whereas the calculation is for its best site. The 12 chances that H₂ or CH₄ reacts at a collision with a metal were 1.6 decades off, too high in 12, which passes (rev-vdW-DF2 was 1.0 decades off, too high in 10, and passes). The 43 full layers' densities were 27% off, which misses. On metals the outcome was right for 42 of 43 molecules that react on heating, and 18 of 27 that leave whole, which misses. Another 5 of its slowest cases hadn't ended. No rate was checked for a precursor of Mo, Ru or Hf, on a native oxide, or for any precursor on a layer. These are calculated steps on ideal slabs, and no forecast of whether or where a film grows, even where the methods agree. A rule that we built on such steps called 22 of 50 published cases of selective deposition rightly (44%), where always saying “no selectivity” gets 25."], "members": [{"member": "H₂ [hydrogen]", "note": "C₃H₇O* + H₂ → iPrOH + H*. One of its bonds parts where no saddle was located, so its saddle is that of another stage. In r²SCAN+rVV10 its products lie 0.42 eV above that top, which can matter more to its rate. Its cell is the wider one. The layer is crowded, in that its weakest molecule gains 0.8 eV less than a lone one in r²SCAN+rVV10. Any one molecule's loss can relieve that, so a fast loss may only thin the layer. ", "r²SCAN+rVV10": 0.3, "rev-vdW-DF2": 0.4, "optB88-vdW": 0.52}]}, {"quantity": "the fastest reaction's effective free-energy barrier G at 250 °C and 10 Pa, in eV, such that its rate for a site is (kT/h) exp(−G/kT)", "methods_and_checks": ["Each member is the first loss from one small, full layer, of a molecule from its better-held half (or of the nearest pairs, for a disulfide). A molecule's going back as it came is left out of the losses by heat. Which sorts were searched depends on what lies near those molecules, such as a proton of the face's, so a difference between members may be their packings' doing. A lower path, or another reaction altogether, may exist. Plane-wave PAW DFT on slabs in the DFT code. Learned potentials proposed the structures, r²SCAN+rVV10 converged them, and any other method is a single point on those. Energies have no zero-point terms. The fastest of the searched reactions is taken for each member, by transition-state theory at 250 °C and 10 Pa, so its sort can change along the series. No rate can exceed the gas's collisions with a site. A star marks what is bound to the surface, and an amorphous face is one small patch, whose sites may not be typical. A product can fall back until its by-product leaves, or until a further step uses it up, which is assumed to take a second. An H atom that splits off an arriving molecule on a metal is assumed not to return. This method's transition states missed our check against measurements: r²SCAN+rVV10 put 18 of 19, mostly of small molecules on silicon and metals, lower against the gas than experiments do, and was off by 0.38 eV on average (76% of their mean size, or 3.7 decades in a rate at 250 °C), and rev-vdW-DF2 by 0.30 eV (59%). A second check judged r²SCAN+rVV10's mean errors by pass marks that we fixed beforehand. Its measurements are mostly of small molecules, and its desorptions mostly of weakly bound ones, near 200 K. The 55 free-energy barriers to desorption from metals were 22% off, mostly too high, which passes, but is no better than guessing one value for all (rev-vdW-DF2 was 30% off, mostly too low, and misses). Without Au and Ag r²SCAN+rVV10's error is 32%, which would miss. The 31 on bare oxides and graphite were 18% off, which passes (rev-vdW-DF2 was 29% off, and misses). The 20 prefactors of desorption were 1.5 decades off, mostly too high, which only just passes, but is no better than guessing one value for all. The 16 free-energy barriers to a first reaction on metals were 26% off, mostly too low, which misses (rev-vdW-DF2 was 26% off, mostly too low, and misses). The 14 free-energy barriers to a layer's decomposition on metals were 51% off, mostly too high, which misses, and is no better than guessing one value for all (rev-vdW-DF2 was 50% off, and misses). The worst was four times too high, in a perfect layer that left its fragments no free site, and 3 more layers gave no value. The 10 chances that a precursor reacts at a collision were 4.2 decades off, too high in 8, which misses, and is no better than guessing one value for all (rev-vdW-DF2 was 4.0 decades off, too high in 8, and misses). About half of those references are our estimates from the dose that saturates a face, whereas the calculation is for its best site. The 12 chances that H₂ or CH₄ reacts at a collision with a metal were 1.6 decades off, too high in 12, which passes (rev-vdW-DF2 was 1.0 decades off, too high in 10, and passes). The 43 full layers' densities were 27% off, which misses. On metals the outcome was right for 42 of 43 molecules that react on heating, and 18 of 27 that leave whole, which misses. Another 5 of its slowest cases hadn't ended. No rate was checked for a precursor of Mo, Ru or Hf, on a native oxide, or for any precursor on a layer. These are calculated steps on ideal slabs, and no forecast of whether or where a film grows, even where the methods agree. A rule that we built on such steps called 22 of 50 published cases of selective deposition rightly (44%), where always saying “no selectivity” gets 25."], "members": [{"member": "H₂ [hydrogen]", "note": "C₃H₇O* + H₂ → iPrOH + H*. One of its bonds parts where no saddle was located, so its saddle is that of another stage. In r²SCAN+rVV10 its products lie 0.42 eV above that top, which can matter more to its rate. In r²SCAN+rVV10 that rate is 10^-4.2 s⁻¹. Its cell is the wider one. The layer is crowded, in that its weakest molecule gains 0.8 eV less than a lone one in r²SCAN+rVV10. Any one molecule's loss can relieve that, so a fast loss may only thin the layer. ", "r²SCAN+rVV10": 1.79, "rev-vdW-DF2": 1.63, "optB88-vdW": 1.7}]}]}